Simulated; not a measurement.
{"formula": "Cu2Au6Ge", "space_group": "C2/m", "property": "relaxed structure and formation energy", "method": {"name": "r²SCAN", "program": "dft", "known_error": "On alloys and other crystals with few anions or none in our tests, it missed measured formation enthalpies by 0.05 eV per atom and volumes by 1.5% on average. Its competing phases and elements may have used any of our builds. Put on one zero, their energies agreed within 0.13 meV per atom in nine of ten, but about one magnetic run in fifty ended in another state."}, "notes": ["A learned potential took the relaxation's first steps, and DFT finished it. No distortion of lower symmetry was looked for, except any that an order of spins or orbitals brings, so the crystal may be unstable against one.", "The values with spin–orbit coupling rest on a further run, with no atom moved. All the others leave it out.", "The hull is built from a list of measured and predicted phases of these elements, in the same method. Most of those were relaxed by a learned potential and then loosely by DFT, which in a few left the potential's cell as it was.", "In our tests the cohesive energies of 22 transition metals missed by 0.4 eV per atom on average, and a compound carries its elements' errors in proportion.", "The states at the Fermi level are averaged over about 0.1 eV.", "A label such as Au1 counts that element's sites, in the structure's order.", "The formation energy is relative to fcc Cu, fcc Au and diamond Ge.", "Our list of phases has no other structure of this formula, so none was compared."], "structure": {"cell": {"a": 8.79, "b": 4.136, "c": 8.35, "beta": 105.27}, "sites": [["Cu", "4i", 0.3227, 0, 0.7656], ["Au", "4i", 0.002, 0, 0.3209], ["Au", "4i", 0.3331, 0, 0.443], ["Au", "4i", 0.3387, 0, 0.1007], ["Ge", "2a", 0, 0, 0]], "relaxed_in": "r²SCAN", "before_relaxation": {"source": "a calculated one from the Alexandria database", "space_group": "C2/m", "cell": {"a": 8.903, "b": 4.168, "c": 8.482, "beta": 105}, "sites": [["Cu", "4i", 0.3218, 0, 0.7663], ["Au", "4i", 0.0036, 0, 0.3212], ["Au", "4i", 0.3336, 0, 0.4431], ["Au", "4i", 0.3377, 0, 0.1019], ["Ge", "2a", 0, 0, 0]]}}, "values": {"formation_energy_eV_per_atom": 0.046, "energy_above_hull_meV_per_atom": 77, "cohesive_energy_eV_per_atom": 3.53, "band_gap_eV": 0.0, "states_at_fermi_level_per_eV_per_atom": 0.31, "unenhanced_sommerfeld_coefficient_mJ_per_K2_per_mol_of_atoms": 0.73, "density_g_per_cm3": 15.67, "volume_Å3_per_atom": 16.27, "magnetic_order": "none", "formation_energy_with_spin_orbit_eV_per_atom": 0.041, "band_gap_with_spin_orbit_eV": 0.0, "states_at_fermi_level_with_spin_orbit_per_eV_per_atom": 0.31, "dimensions_of_bonding": 3, "is_polar": false, "nearest_neighbours_Å": {"Au–Ge": 2.68, "Cu–Au": 2.72}, "neighbours": {"Cu": "10 Au at 2.72 to 2.89 Å and 2 Ge at 2.99 Å [cuboctahedron]", "Au1": "1 Ge at 2.68 Å, 3 Cu (1 at 2.75 and 2 at 2.79 Å) and 8 Au at 2.82 to 3.00 Å [cuboctahedron]", "Au2": "3 Cu (1 at 2.72 and 2 at 2.82 Å) and 9 Au at 2.82 to 2.96 Å [cuboctahedron]", "Au3": "3 Ge (2 at 2.76 and 1 at 2.87 Å), 4 Cu (1 at 2.76 and 3 at 2.89 Å) and 5 Au (2 at 2.86, 1 at 2.87 and 2 at 2.89 Å) [cuboctahedron]", "Ge": "8 Au (2 at 2.68, 4 at 2.76 and 2 at 2.87 Å) and 4 Cu at 2.99 Å [cuboctahedron]"}, "lowest_mixture_of_other_formulas": [{"formula": "CuAu2", "space_group": "I4/mmm", "share_of_atoms": 0.667, "formation_energy_eV_per_atom": -0.046, "structure_is_from": "Alexandria"}, {"formula": "Au", "share_of_atoms": 0.222}, {"formula": "Ge", "share_of_atoms": 0.111}], "energy_above_that_mixture_meV_per_atom": 77}, "notes_on_the_results": {"notes": ["No lower state came from starting with parallel spins."]}, "run_times": {"relaxation_and_ground_state": ["The learned potential PET-MAD, first guess at the structure, which DFT may not use (9 atoms): 9 s on 4 vCPUs (AMD EPYC).", "r²SCAN single point, 2 runs (9 atoms): 14 s (240 k-points, light settings) and 17 s (72 k-points, spin-polarised) on 4 vCPUs (Intel Xeon).", "r²SCAN single point, 3 runs (9 atoms): from 7 s to 11 s (both of those: 240 k-points, spin-polarised, light settings) on 16 vCPUs (Intel Xeon), summing to 27 s.", "r²SCAN relaxation, 2 runs (9 atoms): 14 s (288 k-points, 5 steps) and 14 s (576 k-points, 7 steps) on 16 vCPUs.", "r²SCAN single point with band energies (9 atoms, 300 k-points, bands at 432 k-points): 16 s on 16 vCPUs (Intel Xeon).", "r²SCAN single point with density of states (9 atoms, 144 k-points, 1,152-point k-mesh for the density of states): 17 s on 16 vCPUs (Intel Xeon).", "r²SCAN+SOC single point with density of states (9 atoms, 144 k-points, 1,152-point k-mesh for the density of states): 38 s on 16 vCPUs (AMD EPYC).", "Together these used 36 vCPU-minutes."]}}